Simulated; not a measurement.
{"formula": "Cu3Au4Zn", "space_group": "I4/mmm", "property": "relaxed structure and formation energy", "method": {"name": "r²SCAN", "program": "our DFT code", "known_error": "On alloys and other crystals with few anions or none in our tests, it missed measured formation enthalpies by 0.05 eV per atom and volumes by 1.5% on average. Its competing phases and elements may have used any of our builds. Put on one zero, their energies agreed within 0.13 meV per atom in nine of ten, but about one magnetic run in fifty ended in another state."}, "notes": ["A learned potential took the relaxation's first steps, and DFT finished it. No distortion of lower symmetry was looked for, except any that an order of spins or orbitals brings, so the crystal may be unstable against one.", "The values with spin–orbit coupling rest on a further run, with no atom moved. All the others leave it out. In our tests on six compounds, our DFT code and VASP differed by 0.01 eV per atom on average in the coupling's effect on the formation energy.", "The hull is built from a list of measured and predicted phases of these elements, in the same method. Most of those were relaxed by a learned potential and then loosely by DFT, which in a few left the potential's cell as it was.", "In our tests the cohesive energies of 22 transition metals missed by 0.4 eV per atom on average, and a compound carries its elements' errors in proportion.", "The states at the Fermi level are averaged over about 0.1 eV.", "A label such as Cu1 counts that element's sites, in the structure's order.", "The formation energy is relative to fcc Cu, fcc Au and hcp Zn.", "Our list of phases has no other structure of this formula, so none was compared."], "values": {"formation_energy_eV_per_atom": -0.103, "energy_above_hull_meV_per_atom": 1, "cohesive_energy_eV_per_atom": 3.46, "band_gap_eV": 0.0, "states_at_fermi_level_per_eV_per_atom": 0.28, "unenhanced_sommerfeld_coefficient_mJ_per_K2_per_mol_of_atoms": 0.67, "density_g_per_cm3": 14.66, "volume_Å3_per_atom": 14.78, "magnetic_order": "none", "formation_energy_with_spin_orbit_eV_per_atom": -0.115, "band_gap_with_spin_orbit_eV": 0.0, "states_at_fermi_level_with_spin_orbit_per_eV_per_atom": 0.28, "dimensions_of_bonding": 3, "is_polar": false, "nearest_neighbours_Å": {"Cu–Au": 2.68, "Au–Zn": 2.71}, "neighbours": {"Cu1": "8 Au at 2.71 Å and 4 Zn at 2.90 Å [cuboctahedron]", "Cu2": "8 Au (4 at 2.68 and 4 at 2.69 Å) and 4 Cu at 2.90 Å [cuboctahedron]", "Au": "6 Cu (2 at 2.68, 2 at 2.69 and 2 at 2.71 Å), 2 Zn at 2.71 Å and 4 Au at 2.90 Å [cuboctahedron]", "Zn": "8 Au at 2.71 Å and 4 Cu at 2.90 Å [cuboctahedron]"}, "lowest_mixture_of_other_formulas": [{"formula": "CuAu", "space_group": "P4/mmm", "share_of_atoms": 0.5, "formation_energy_eV_per_atom": -0.055, "structure_is_from": "the Materials Project"}, {"formula": "CuAu2Zn", "space_group": "Fm-3m", "share_of_atoms": 0.5, "formation_energy_eV_per_atom": -0.153, "structure_is_from": "the Materials Project"}], "energy_above_that_mixture_meV_per_atom": 1}, "structure": {"cell": {"a": 4.106, "c": 14.025}, "sites": [["Cu", "2a", 0, 0, 0], ["Cu", "4e", 0, 0, 0.2494], ["Au", "8g", 0, 0.5, 0.1262], ["Zn", "2b", 0, 0, 0.5]], "relaxed_in": "r²SCAN", "before_relaxation": {"source": "a calculated one from the Alexandria database", "space_group": "I4/mmm", "cell": {"a": 4.174, "c": 14.132}, "sites": [["Cu", "2a", 0, 0, 0], ["Cu", "4e", 0, 0, 0.2496], ["Au", "8g", 0, 0.5, 0.1263], ["Zn", "2b", 0, 0, 0.5]]}}, "notes_on_the_results": {"notes": ["The relaxed crystal is itself among the listed phases, one from Alexandria.", "No lower state came from starting with parallel spins."]}, "run_times": {"relaxation_and_ground_state": ["The learned potential PET-MAD, first guess at the structure, which DFT may not use (8 atoms): 11 s on 4 vCPUs (AMD EPYC).", "Our DFT code, r²SCAN single point, 5 runs (8 atoms): from 7 s (72 k-points, spin-polarised) to 16 s (800 k-points) on 4 vCPUs (AMD EPYC), summing to 55 s.", "Our DFT code, r²SCAN relaxation (8 atoms, 400 k-points, 6 steps): 22 s on 4 vCPUs (AMD EPYC).", "Our DFT code, r²SCAN relaxation (8 atoms, 800 k-points, 6 steps): 15 s on 16 vCPUs (AMD EPYC).", "Our DFT code, r²SCAN single point with band energies (8 atoms, 400 k-points, bands at 172 k-points): 27 s on 4 vCPUs (AMD EPYC).", "Our DFT code, r²SCAN single point with density of states (8 atoms, 147 k-points, 1,176-point k-mesh for the density of states): 12 s on 4 vCPUs (AMD EPYC).", "Our DFT code, r²SCAN+SOC single point with density of states (8 atoms, 147 k-points, 1,176-point k-mesh for the density of states): 30 s on 16 vCPUs (AMD EPYC).", "Together these used 20 vCPU-minutes."]}}